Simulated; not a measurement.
{"formula": "TmFeO3", "space_group": "P6_3cm", "property": "a calculation that gave no result", "of": {"calculation": "the electrons' response", "settings": {"functional": "hse06"}}, "method": {"name": "the electrons' response in HSE06, for the crystal as relaxed in r²SCAN+U (U = 2.5 eV on Fe)", "program": "our DFT code"}, "notes": ["The remaining notes are on the crystal's structure and ground state.", "Tm is calculated as trivalent, with its 4f electrons held in the core, so their moment and levels are left out. Its PAW file is pslibrary's, regenerated with an added f projector that was set by agreement with VASP.", "Tm's empty 4f level may really lie below the conduction band, and narrow the gap.", "In our tests on oxides, the gap in r²SCAN with a U missed measured ones by 0.5 eV on average, and was about as often too wide as too narrow.", "r²SCAN+U can choose the wrong magnetic order, or give one to a crystal that really has none."], "caution": "The crystal's structure or ground state is in some doubt; see the notes after the results.", "structure": {"cell": {"a": 5.985, "c": 11.676}, "sites": [["Tm", "2a", 0, 0, 0], ["Tm", "4b", "1/3", "2/3", 0.0437], ["Fe", "6c", 0.3339, 0, 0.2756], ["O", "2a", 0, 0, 0.2999], ["O", "4b", "1/3", "2/3", 0.2552], ["O", "6c", 0.3049, 0, 0.1101], ["O", "6c", 0.3615, 0, 0.4398]], "relaxed_in": "r²SCAN+U (U = 2.5 eV on Fe)", "starting_structure": "a calculated one from the Materials Project"}, "ground_state": {"method": "r²SCAN+U", "program": "our DFT code", "energy_above_hull_meV_per_atom": 5, "magnetic_order_without_4f_moments": "antiferromagnetic", "kind_of_order_is_decided_in_this_method": false}, "notes_on_the_results": {"notes": ["It was stopped before it finished.", "The remaining notes are on the crystal's structure and ground state.", "The crystal lies 5 meV per atom above another structure of this formula, a measured one (COD 2107088) in space group Pnma.", "The magnetic order is undecided, since the lowest states are too close to rank with confidence.", "In rougher runs, whose k-points may differ, another magnetic order lies only 0.1 meV per Fe above the one that is given, and has a gap in r²SCAN+U that is about 0.4 eV narrower.", "A non-collinear magnetic order, of which none was calculated, is likely to be lower.", "In its magnetic order, a distortion shifts atoms by up to 0.02 Å, which is averaged out in the structure that is given."]}, "run_times": {"this_calculation": ["Our DFT code, HSE06 single point (60 atoms, 12 k-points, spin-polarised): 2.2 h on 16 vCPUs (Intel Xeon).", "Our DFT code, HSE06 DFPT permittivity and Born charges with their ground state, unfinished (60 atoms, 12 k-points, spin-polarised): 10 h on 32 vCPUs (Intel Xeon).", "Together these used 356 vCPU-hours."]}}